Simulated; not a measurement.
{"formula": "TaNbGe2As2", "space_group": "P4mm", "property": "relaxed structure and formation energy", "method": {"name": "r²SCAN", "program": "dft", "known_error": "On compounds other than oxides and halides in our tests, it missed measured formation enthalpies by 0.06 eV per atom and volumes by 1.6% on average. Its competing phases and elements may have used any of our builds. Put on one zero, their energies agreed within 0.13 meV per atom in nine of ten, but about one magnetic run in fifty ended in another state."}, "notes": ["A learned potential took the relaxation's first steps, and DFT finished it. No distortion of lower symmetry was looked for, except any that an order of spins or orbitals brings, so the crystal may be unstable against one.", "The values with spin–orbit coupling rest on a further run, with no atom moved. All the others leave it out.", "The hull is built from a list of measured and predicted phases of these elements, in the same method. Most of those were relaxed by a learned potential and then loosely by DFT, which in a few left the potential's cell as it was.", "In our tests the cohesive energies of 22 transition metals missed by 0.4 eV per atom on average, and a compound carries its elements' errors in proportion.", "The states at the Fermi level are averaged over about 0.1 eV.", "A label such as As1 counts that element's sites, in the structure's order.", "Our list of phases has no other structure of this formula, so none was compared."], "structure": {"cell": {"a": 3.587, "c": 7.914}, "sites": [["Ta", "1a", 0, 0, 0], ["Nb", "1b", 0.5, 0.5, 0.4762], ["Ge", "2c", 0.5, 0, 0.7387], ["As", "1a", 0, 0, 0.347], ["As", "1b", 0.5, 0.5, 0.1277]], "relaxed_in": "r²SCAN", "before_relaxation": {"source": "a calculated one from the Open Quantum Materials Database", "space_group": "P4mm", "cell": {"a": 3.606, "c": 7.974}, "sites": [["Ta", "1a", 0, 0, 0], ["Nb", "1b", 0.5, 0.5, 0.4772], ["Ge", "2c", 0.5, 0, 0.7389], ["As", "1a", 0, 0, 0.3481], ["As", "1b", 0.5, 0.5, 0.1277]]}}, "values": {"formation_energy_eV_per_atom": -0.449, "energy_above_hull_meV_per_atom": 28, "cohesive_energy_eV_per_atom": 5.1, "band_gap_eV": 0.0, "states_at_fermi_level_per_eV_per_atom": 0.29, "unenhanced_sommerfeld_coefficient_mJ_per_K2_per_mol_of_atoms": 0.68, "density_g_per_cm3": 9.28, "volume_Å3_per_atom": 16.97, "magnetic_order": "none", "formation_energy_with_spin_orbit_eV_per_atom": -0.447, "band_gap_with_spin_orbit_eV": 0.0, "states_at_fermi_level_with_spin_orbit_per_eV_per_atom": 0.3, "dimensions_of_bonding": 3, "is_polar": true, "nearest_neighbours_Å": {"Ge–Ge": 2.54, "Nb–As": 2.73, "Ta–As": 2.73}, "neighbours": {"Ta": "5 As (4 at 2.73 and 1 at 2.75 Å), 4 Ge at 2.74 Å and 4 Ta at 3.59 Å", "Nb": "5 As (4 at 2.73 and 1 at 2.76 Å) and 4 Ge at 2.74 Å", "Ge": "4 Ge at 2.54 Å, 2 Ta at 2.74 Å and 2 Nb at 2.74 Å", "As1": "4 Nb at 2.73 Å, 1 Ta at 2.75 Å and 4 As at 3.07 Å", "As2": "4 Ta at 2.73 Å, 1 Nb at 2.76 Å and 4 As at 3.07 Å"}, "shortest_distances_of_other_pairs_Å": {"Nb–Nb": 3.59}, "lowest_mixture_of_other_formulas": [{"formula": "NbAs", "space_group": "I4_1md", "share_of_atoms": 0.333, "formation_energy_eV_per_atom": -0.792, "structure_is_from": "the Materials Project"}, {"formula": "TaAs", "space_group": "I4_1md", "share_of_atoms": 0.333, "formation_energy_eV_per_atom": -0.636, "structure_is_from": "the Materials Project"}, {"formula": "Ge", "share_of_atoms": 0.333}], "energy_above_that_mixture_meV_per_atom": 28}, "notes_on_the_results": {"notes": ["Through its 5 As, Ta shares edges with 4 Ta and 4 Nb, and corners with 4 Ta (Ta–As–Ta 137°). Through its 5 As, Nb shares edges with 4 Ta and 4 Nb, and corners with 4 Nb (Nb–As–Nb 136°). That count leaves out Ge.", "The formation energy is relative to bcc Ta, bcc Nb, diamond Ge and black As (not its usual form).", "No lower state came from starting with parallel or opposed spins.", "It has no gap, as the valence and conduction bands overlap, by at least 0.46 eV.", "With spin–orbit coupling it has no gap, as the valence and conduction bands overlap by at least 0.53 eV. Without it there is none, as they overlap by at least 0.46 eV. The two overlaps come from different k-points, so a change in them needn't all be the coupling's."]}, "run_times": {"relaxation_and_ground_state": ["The learned potential PET-MAD, first guess at the structure, which DFT may not use (6 atoms): 10 s on 4 vCPUs (AMD EPYC).", "r²SCAN single point, 13 runs: from 6 s (6 atoms, 300 k-points, light settings) to 29 s (12 atoms, 196 k-points, spin-polarised, light settings) on 4 vCPUs (AMD EPYC), summing to 2.9 min.", "r²SCAN relaxation (6 atoms, 384 k-points, 5 steps): 17 s on 4 vCPUs (AMD EPYC).", "r²SCAN single point with band energies, 3 runs (6 atoms, 432 k-points): from 10 s (bands at 10 k-points) to 24 s (bands at 205 k-points) on 4 vCPUs (AMD EPYC), summing to 45 s.", "r²SCAN single point with band energies (6 atoms, 432 k-points, bands at 615 k-points): 15 s on 16 vCPUs (AMD EPYC).", "r²SCAN single point with density of states (6 atoms, 216 k-points, 1,728-point k-mesh for the density of states): 18 s on 4 vCPUs (AMD EPYC).", "r²SCAN+SOC single point with density of states (6 atoms, 216 k-points, 1,728-point k-mesh for the density of states): 18 s on 16 vCPUs (AMD EPYC).", "r²SCAN+SOC single point with band energies (6 atoms, 216 k-points, bands at 12 k-points): 16 s on 4 vCPUs (AMD EPYC).", "Together these used 27 vCPU-minutes."]}}